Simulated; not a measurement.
{"formula": "CaMn3P2", "space_group": "C2/m", "property": "Bader charges", "method": {"name": "r²SCAN, with Bader's analysis of the density", "program": "our DFT code", "known_error": "In our tests on over 100 crystals, our DFT code's and VASP's mean charges of an element differed by 0.01 e in the median, and by about 0.3 e at most, in perchlorates, where our DFT code's match a calculation with all the electrons."}, "notes": ["Sites are numbered by element in the order of the structure's list, and are given only where an element's atoms differ by 0.05 e or more.", "A Bader charge is not an oxidation state: in a salt it's usually smaller, and in an alloy it also counts how the atoms share the space.", "Our own script averages the atoms' charges, and gives any maximum of the density on a bond between two like atoms of a non-metal or metalloid to those atoms.", "Electrons between the atoms, as in an electride, count as an atom's unless the density has a maximum there.", "The remaining notes are on the crystal's structure and ground state.", "r²SCAN can give a metal moments that are too large, or that the real one lacks, and can choose the wrong order.", "r²SCAN's large moments on Mn made several metals' volumes over 5% too large in our tests."], "caution": "The crystal's structure or ground state is in some doubt; see the notes after the results.", "values": {"mean_charges_e": {"Ca": 1.43, "Mn": 0.53, "P": -1.51}, "charges_of_unlike_sites_e": {"Mn1": 0.46, "Mn2": 0.54, "Mn3": 0.59}, "mean_basin_volumes_Å3": {"Ca": 14.5, "Mn": 13.2, "P": 25.8}}, "structure": {"cell": {"a": 15.396, "b": 3.767, "c": 8.556, "beta": 121.61}, "sites": [["Ca", "4i", 0.1317, 0, 0.0979], ["Mn", "4i", 0.0351, 0, 0.3872], ["Mn", "4i", 0.3212, 0, 0.5489], ["Mn", "4i", 0.3982, 0, 0.3336], ["P", "4i", 0.2067, 0, 0.6631], ["P", "4i", 0.4961, 0, 0.8]], "relaxed_in": "r²SCAN", "starting_structure": "a calculated one from the Alexandria database"}, "ground_state": {"method": "r²SCAN", "program": "our DFT code", "energy_above_hull_meV_per_atom": 134, "magnetic_order": "antiferromagnetic"}, "notes_on_the_results": {"notes": ["The remaining notes are on the crystal's structure and ground state.", "The crystal's relaxation moved far from the starting structure."]}, "run_times": {"this_property": ["Our DFT code, r²SCAN single point with Bader charges (24 atoms, 240 k-points, spin-polarised): 86 s on 16 vCPUs (AMD EPYC)."]}}